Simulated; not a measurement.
{"formula": "Mn2VSbO6", "space_group": "P2_1/c", "property": "lattice thermal conductivity", "of": {"temperature_K": 300}, "method": {"name": "the phonons' Boltzmann equation with three-phonon, four-phonon and isotope scattering but none by spins, and wave-like tunnelling between branches, on forces from r²SCAN+U", "program": "The DFT code, phono3py 4.13 and FourPhonon 1.3, with our own scripts for the force constants", "known_error": "In our test of r²SCAN near 300 K on 44 crystals that are bonded in three dimensions, it lay typically 13% above single crystals' measured values and 50% above polycrystals', and one in ten was off by a factor of 2. None of those was a metal or a magnet, or held hydrogen."}, "notes": ["The crystal is taken as perfectly ordered, and any mixing of its elements on one kind of site, as in a solid solution, would usually lower the conductivity, and greatly if their masses differ widely.", "The conductivity is a mean over directions, for the perfect lattice as it is at 0 K, whether or not that survives to this temperature.", "The force constants were fitted to the forces in 36 randomly displaced supercells, with Born charges found by perturbation theory with PBEsol+U, on the crystal as relaxed in that, with a U of 3.9 eV on Mn and 2.4 eV on V.", "The forces are those of the antiferromagnetic state that was calculated, at 0 K. Heat that the spins carry is left out, and so is their scattering of phonons. That scattering would lower the lattice's part, above all where the spins are disordered. In our test at 300 K, MnF₂, MnO and MnTe, and NiO and Fe₂O₃ with a U, came out at 0.7 to 1.4 times their measured conductivities, but Cr₂O₃ at 3.4 times.", "The strongest bonds set the cubic forces' share, which says little of a loosely held atom.", "The carriers' medians are weighted by the heat that each mode carries, and that of the free path needn't be the product of the other two. These medians follow whichever modes still carry the heat, so more scattering can raise them.", "Branches are counted from the lowest at each wavevector.", "The phonons' mesh has 315 wavevectors, and a listed mode's share of the heat is that of all its equivalent wavevectors together. The modes nearest Γ also stand for the longer waves that the mesh misses, so their shares, and those of the lowest frequencies, depend on the mesh. The four-phonon rates are sampled at random, so the lifetime and share of a mode that is scattered mostly that way can be far off.", "Tunnelling between branches is in the conductivity, and is left out of the shares of the heat and of the medians.", "The grains' walls are taken to scatter every phonon. The values by axis within one grain have the bulk crystal's tunnelling.", "An element's sites are numbered in the order in which the structure lists them.", "The heat capacity and the diffusivity too are the vibrations' alone.", "Wavevectors q are in the reciprocal axes of the conventional cell.", "The values leave out spin–orbit coupling.", "The remaining notes are on the crystal's structure and ground state.", "In our tests on oxides, the gap in r²SCAN with a U missed measured ones by 0.5 eV on average, and was about as often too wide as too narrow.", "r²SCAN+U can choose the wrong magnetic order, or give one to a crystal that really has none."], "structure": {"cell": {"a": 5.228, "b": 5.379, "c": 9.242, "beta": 123.56}, "sites": [["Mn", "4e", 0.2328, 0.0488, 0.7454], ["V", "2a", 0, 0, 0], ["Sb", "2d", 0.5, 0, 0.5], ["O", "4e", 0.1294, 0.1905, 0.4413], ["O", "4e", 0.2426, 0.6954, 0.4304], ["O", "4e", 0.3784, 0.06, 0.2567]], "relaxed_in": "r²SCAN+U (U = 1.7 eV on Mn and 1 eV on V)", "starting_structure": "a calculated one from the Open Quantum Materials Database"}, "values": {"conductivity_W_per_m_K": 4.9, "conductivity_by_axis_W_per_m_K": {"a": 4.9, "b": 5.0, "c": 4.7}, "principal_conductivities_W_per_m_K": [4.6, 4.9, 5.0], "isotopically_pure_conductivity_W_per_m_K": 4.9, "conductivity_in_100_nm_grains_W_per_m_K": 3.5, "conductivity_by_axis_within_one_100_nm_grain_W_per_m_K": {"a": 3.6, "b": 3.7, "c": 3.2}, "frequency_below_which_heat_is_carried_in_100_nm_grains_cm-1": {"50%": 85, "90%": 284}, "percent_of_heat_by_the_lowest_three_branches_in_100_nm_grains": 59, "lattice_thermal_diffusivity_mm2_per_s": 1.6, "isochoric_heat_capacity_MJ_per_m3_K": 2.98, "heat_carriers": {"median_free_path_nm": 33, "median_speed_km_per_s": 3.3, "median_lifetime_ps": 9.4, "percent_of_heat_capacity_that_carries_half_the_heat": 0.49}, "frequency_below_which_heat_is_carried_cm-1": {"50%": 66, "90%": 235}, "percent_of_heat_by_frequency_cm-1": {"0 to 50": 29, "50 to 100": 43, "100 to 150": 7, "150 to 200": 7, "200 to 250": 4, "250 to 300": 3, "300 to 350": 2, "over 350": 4}, "percent_of_heat_by_branch": {"1": 24, "2": 26, "3": 22, "4": 2, "5": 2, "6": 1, "7 to 60": 24}, "modes_that_carry_the_most_heat": [{"branch": 3, "at": "q = (0, 1/7, 0)", "equivalent_wavevectors": 2, "frequency_cm-1": 67, "speed_km_per_s": 7.2, "lifetime_ps": 16, "percent_of_heat": 4.9}, {"branch": 2, "at": "q = (0, 0, 1/5)", "equivalent_wavevectors": 2, "frequency_cm-1": 32, "speed_km_per_s": 3.6, "lifetime_ps": 70, "percent_of_heat": 4.5}, {"branch": 3, "at": "q = (1/9, 0, 0)", "equivalent_wavevectors": 2, "frequency_cm-1": 58, "speed_km_per_s": 6.6, "lifetime_ps": 19, "percent_of_heat": 4.0}, {"branch": 3, "at": "q = (1/9, 0, −1/5)", "equivalent_wavevectors": 2, "frequency_cm-1": 56, "speed_km_per_s": 6.6, "lifetime_ps": 18, "percent_of_heat": 3.8}, {"branch": 3, "at": "q = (0, 0, 1/5)", "equivalent_wavevectors": 2, "frequency_cm-1": 56, "speed_km_per_s": 6.3, "lifetime_ps": 18, "percent_of_heat": 3.4}, {"branch": 1, "at": "q = (1/9, 0, −1/5)", "equivalent_wavevectors": 2, "frequency_cm-1": 28, "speed_km_per_s": 3.4, "lifetime_ps": 45, "percent_of_heat": 2.4}, {"branch": 2, "at": "q = (1/9, 1/7, 0)", "equivalent_wavevectors": 4, "frequency_cm-1": 46, "speed_km_per_s": 3.5, "lifetime_ps": 20, "percent_of_heat": 2.2}, {"branch": 1, "at": "q = (0, 1/7, 0)", "equivalent_wavevectors": 2, "frequency_cm-1": 32, "speed_km_per_s": 3.4, "lifetime_ps": 29, "percent_of_heat": 2.0}], "heat_capacity_weighted_anharmonic_linewidth_percent_of_frequency": 2.4, "cubic_forces_at_classical_thermal_displacements_percent_of_harmonic": 15, "four_phonon_percent_of_heat_carrying_phonons_scattering": 17, "tunnelling_percent_of_conductivity": 12}, "ground_state": {"method": "r²SCAN+U", "program": "dft", "energy_above_hull_meV_per_atom": 35, "magnetic_order": "antiferromagnetic"}, "notes_on_the_results": {"notes": ["The direction of the lowest principal value lies 6° from the normal to a and b.", "The conductivity would be 22% higher without four-phonon scattering, and unchanged in the relaxation-time approximation.", "Our own correction for the longest sound waves, which phono3py's mesh samples poorly, gives 17% of the conductivity.", "Tunnelling isn't calculated again for the mean values without four-phonon scattering, with one isotope of each element and in grains, but is held at 0.57 W/(m K).", "By the fitted force constants, the lowest optical mode at Γ is 70 cm⁻¹, with 54% of its kinetic energy on O (26% on O1 and 26% on O2), 24% on Sb and 18% on Mn; and the lowest mode of the waves that double the cell, at q = (0, 0, 1/2), is 72 cm⁻¹, with 35% of its kinetic energy on Sb, 29% on Mn, 26% on O (11% on O2) and 10% on V.", "A separate calculation of its harmonic spectrum, by frozen waves, found no imaginary mode at its own wavevectors."]}, "run_times": {"this_property": ["Drawing of randomly displaced supercells: 4 s on 4 vCPUs (AMD EPYC).", "r²SCAN+U single point, 40 runs (spin-polarised): from 2.0 min (120 atoms, 2×2×2 k-mesh) to 11 min (200 atoms, 9 k-points) on 16 vCPUs (AMD EPYC), summing to 3.6 h.", "PBEsol+U single point, 2 runs (40 atoms, 24 k-points, spin-polarised): 40 to 74 s each on 4 vCPUs.", "PBEsol+U single point (40 atoms, 96 k-points, spin-polarised): 29 s on 16 vCPUs (AMD EPYC).", "PBEsol+U search for the lowest filling of the orbitals (40 atoms, 9 k-points, spin-polarised, light settings): 10 min on 4 vCPUs (Intel Xeon).", "PBEsol+U relaxation (40 atoms, 24 k-points, spin-polarised, 8 steps): 26 s on 16 vCPUs (AMD EPYC).", "PBEsol+U single point with band energies, 3 runs (40 atoms, 96 k-points, spin-polarised): from 34 s (bands at 9 k-points) to 57 s (bands at 72 k-points) on 16 vCPUs (AMD EPYC), summing to 2.2 min.", "PBEsol+U DFPT permittivity and Born charges with their ground state (40 atoms, 36 k-points, 96-point k-mesh for the field's response in a reduced basis, spin-polarised): 18 min on 16 vCPUs (AMD EPYC).", "phono3py and FourPhonon, phonon Boltzmann transport with three-phonon scattering and randomly sampled four-phonon processes, after a fit of force constants to given forces (20 atoms, 315 three-phonon q-points): 4.8 min on 16 vCPUs (AMD EPYC).", "Together these used 65 vCPU-hours."]}}